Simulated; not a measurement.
{"formula": "SrY2InO", "space_group": "P4/mmm", "property": "orbital make-up of the electronic states", "method": {"name": "r²SCAN, with Löwdin's projections of the states", "program": "our DFT code", "known_error": "In our tests on 61 crystals, our DFT code and VASP agreed within 0.05 eV on a centre and 1 point on a share nine times in ten, but another choice of orbitals often changes a share by 10 to 60% of itself, and typically moves a centre by 0.1 eV, or by 0.3 for an early metal's d and 0.7 for a metal's p."}, "notes": ["Our DFT code projects the states on free atoms' orbitals, made orthogonal by Löwdin's method, and our own script averages over energy, so counts and shares are approximate.", "A shell's centre is the mean energy of the middle 80% of its filled states, over all its element's atoms, and its marks are the means around their 10% and 90% points. Its count includes its share of the bonds, so a formally empty shell has one too.", "What a shell has below the lowest energy that is counted, as in the 2s bands of N, O and F, is left out, so its count can be short.", "Energies are from the Fermi level, and states are counted down to −12 eV, or −17 for In 5s. A shell may have gaps between its marks, so its centre is a mean and needn't be a level. Weight in a distant band can pull a mark far out, and the centre too.", "Densities of states are of both spins, and are converged to about 5%, except beside narrow peaks and in dips. Those at the Fermi level are averaged over about 0.1 eV, so beside a steep edge they take in its tail.", "The rest of the states lies in shells that aren't named, such as most elements' outer s, or in no orbital, as between the atoms. Most metals' empty p shells aren't projected on, so their neighbours' counts and shares take in part of that weight.", "The empty d shell of Sr is projected on for the shares, and not for the counts.", "The d shells of Sr and Y are wide enough to take in part of the neighbours' states, so their weight in the filled states and at the Fermi level can be too high.", "These states are calculated without spin–orbit coupling, which would split In 5p."], "structure": {"cell": {"a": 4.83, "c": 5.033}, "sites": [["Sr", "1a", 0, 0, 0], ["Y", "2e", 0, 0.5, 0.5], ["In", "1c", 0.5, 0.5, 0], ["O", "1b", 0, 0, 0.5]], "relaxed_in": "r²SCAN", "starting_structure": "a calculated one from the Alexandria database"}, "values": {"filled_shells": {"Y 4d": {"electrons_per_atom": 2.0, "centre_eV": -2.2, "lower_mark_eV": -6.2, "upper_mark_eV": -0.3}, "In 5s": {"electrons_per_atom": 1.3, "centre_eV": -5.83, "lower_mark_eV": -6.6, "upper_mark_eV": -4.8}, "In 5p": {"electrons_per_atom": 2.9, "centre_eV": -1.76, "lower_mark_eV": -2.8, "upper_mark_eV": -1.1}, "O 2p": {"electrons_per_atom": 5.0, "centre_eV": -6.02, "lower_mark_eV": -6.8, "upper_mark_eV": -5.4}}, "states_at_the_fermi_level_per_eV_per_atom": 0.42, "mean_states_per_eV_per_atom_in_ranges_from_the_fermi_level": {"−1.5 to 0 eV": 0.45, "−0.3 to 0 eV": 0.34, "0 to 0.3 eV": 0.56, "0 to 1.5 eV": 0.91}, "shares_at_the_fermi_level_percent": {"Y 4d": 77, "Sr 4d": 16, "O 2p": 1, "In 5p": 1, "the rest": 4}, "states_at_the_fermi_level_per_eV_per_atom_of_its_element": {"Sr 4d": 0.34, "Y 4d": 0.81, "In 5s": 0.003, "In 5p": 0.021, "O 2p": 0.03}}, "ground_state": {"method": "r²SCAN", "program": "our DFT code", "energy_above_hull_meV_per_atom": 101, "magnetic_order": "none"}, "notes_on_the_results": {"notes": ["Within 1.5 eV of the Fermi level the density of states, per eV and atom and averaged over about 0.1 eV, is highest (1.46) at +1.15 eV. Within 1.5 eV of the Fermi level it is lowest (0.12) at −0.75 eV."]}, "run_times": {"this_property": ["Our DFT code, r²SCAN single point with density of states, 2 runs (5 atoms, 448 k-points, 2,548-point k-mesh for the density of states): 44 to 53 s each on 4 vCPUs (Intel Xeon).", "Of these, the runs added for the analysis of the shells (methods run: r²SCAN) used 2.9 vCPU-minutes.", "Of these, the runs added for the analysis of the Fermi level (methods run: r²SCAN) used 3.5 vCPU-minutes.", "A calculation may also rest on runs that weren't added for it."]}}